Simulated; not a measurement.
{"formula": "La2Pd4Al3", "space_group": "Cmce", "property": "Bader charges", "method": {"name": "r²SCAN, with Bader's analysis of the density", "program": "our DFT code", "known_error": "In our tests on over 100 crystals, our DFT code's and VASP's mean charges of an element differed by 0.01 e in the median, and by about 0.3 e at most, in perchlorates, where our DFT code's match a calculation with all the electrons."}, "notes": ["Sites are numbered by element in the order of the structure's list, and are given only where an element's atoms differ by 0.05 e or more.", "A Bader charge is not an oxidation state: in a salt it's usually smaller, and in an alloy it also counts how the atoms share the space.", "Our own script averages the atoms' charges, and gives any maximum of the density on a bond between two like atoms of a non-metal or metalloid to those atoms.", "Electrons between the atoms, as in an electride, count as an atom's unless the density has a maximum there."], "values": {"mean_charges_e": {"La": 1.45, "Pd": -1.66, "Al": 1.25}, "charges_of_unlike_sites_e": {"Pd1": -1.42, "Pd2": -1.91, "Al1": 1.09, "Al2": 1.33}, "mean_basin_volumes_Å3": {"La": 21.2, "Pd": 24.8, "Al": 10.6}}, "structure": {"cell": {"a": 5.771, "b": 16.048, "c": 7.498}, "sites": [["La", "8f", 0, 0.1072, 0.4175], ["Pd", "8e", 0.25, 0.432, 0.25], ["Pd", "8f", 0, 0.1826, 0.0172], ["Al", "4a", 0, 0, 0], ["Al", "8e", 0.25, 0.2694, 0.25]], "relaxed_in": "r²SCAN", "starting_structure": "a calculated one from the Alexandria database"}, "ground_state": {"method": "r²SCAN", "program": "our DFT code", "energy_above_hull_meV_per_atom": 30, "magnetic_order": "none"}, "run_times": {"this_property": ["Our DFT code, r²SCAN single point with Bader charges (18 atoms, 270 k-points): 25 s on 16 vCPUs (AMD EPYC)."]}}